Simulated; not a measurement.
{"defect": "one of the stack's own Si–Si bonds", "passivant": "H and F", "place": "1.0 Å into the Si from interface 1, Si(001) under Si₄O₅N₂", "stack": "Si₄O₅N₂ on Si(001)", "series": ["the passivants of one bond (at Si109–Si110, one of the stack's own Si–Si bonds) in a stack of Si₄O₅N₂ on Si(001), by the passivant"], "model": "The clean cell has 236 atoms and is 11.5 × 11.5 Å in the plane. It repeats 18 Å of Si and 11 Å of amorphous Si₄O₅N₂, with no vacuum. In the plane the Si has r²SCAN's lattice constant (a = 5.444 Å). The film is one small, fully bonded network of about 2.4 g/cm³, which stands in for the glass. The channel's atoms with one, two and three bonds to O or N number 4, 4 and 1 at interface 1, and 4, 5 and 3 at interface 2. The cell is one of 48 networks that were annealed by switching bonds under a model of springs, with six H atoms on chosen sorts of site. The learned potential PET-MAD relaxed the lowest, and r²SCAN chose among eight for a low energy, a clean gap, a small field in the channel and a usual density. The cell was aged until 47 anneals and pushes with PET-MAD proposed nothing that r²SCAN put 0.01 eV lower. r²SCAN then relaxed its atoms and its period. A real interface has many local structures, and this is only one.", "method": "Plane-wave PAW DFT in our DFT code, with waves that fade out about a cutoff of 510 eV and end at 561, the one k-point (¼, ¼, ¼) and 0.01 eV of Gaussian smearing. The meta-GGA r²SCAN and the screened hybrid HSE06 each relaxed all the atoms, at a fixed lattice. The learned potential PET-MAD, which knows no charge, relaxed 44 starts of the bare defect and 54 with the passivant, and proposed their forms. Rough neutral single points, and then the relaxed states' orbitals, suggested which charges could be stable with the Fermi level between about -1.6 and 2.7 eV on HSE06's scale below. No charge past ±4 was tried, nor past ±2 in a cell that differs from the clean one only by an O atom or an added H. r²SCAN relaxed the likeliest forms, and any that were built by rule, with the charge +2, +1 or 0 when bare and +2, +1 or 0 with the passivant. In each charge that the bare defect or the passivated one held, it also relaxed any new form among the lowest two that another learned potential found from those forms and 32 or more distortions. For the bare and the passivated defect that search had two rounds, whose starts and forms are counted together, repeats included. The second had more and other distortions, and handed up to twice as many forms to r²SCAN. HSE06 relaxed the lowest of them, and further starts. Each charge's lowest state was then solved again with a free spin and a search for lower electronic states. A charge counts only if it stays at the defect, and its periodic images are removed by this study's own solution of Komsa and Pasquarello's model for layered dielectrics. The single points are only of the charges that HSE06 holds. So small a cell can't show a shallow level. A layer's band edges are calculated apart, in the same functional on a k-mesh, and lined up by the potential at its inner atoms. They are the bulk material's, and lack a thin layer's confinement, though a monolayer's are those of the lone sheet. A crystal's have r²SCAN's shift from spin–orbit coupling, which nothing else has, and a glass's lie in the tails of its bands. No energy has vibrations or temperature.", "known_errors": "Against 10 measured activation energies of H₂'s reaction with dangling bonds and of the H's loss, with zero-point terms, HSE06 was 0.35 eV off on average (16% of their size). That missed our marks, but beat predicting no change between like cases. The others' mean misses were: HISS 0.36 eV (17%), r²SCAN 0.39 eV (18%). At the Si and Ge of a channel, its barriers counted from H₂ in the gas were on average 0.33 eV too low (21%), and its energies to free an H atom 0.48 eV too high (18%). Some of the measured barriers count from H₂ dissolved in the oxide, which could move that first error by 0.1 eV (6%) either way. Those are all in Si, SiGe, SiC or SiO₂, and no other material's, passivant's or step's energy was checked. r²SCAN's anharmonic X–H stretches were on average 2.6% from 12 measured ones, some of them on free surfaces. That failed our check, as it did no better between like cases than predicting no change. Against 10 measured levels of dangling bonds at Si and SiC under SiO₂, HSE06 was 0.58 eV off on average (28% of the gap). That failed our check, as it did no better between like cases than predicting no change. On Si its +1/0 levels were on average 0.31 eV too low (28%), and its 0/−1 levels 0.13 eV too high (12%). On SiC those of a C adatom over a second-layer C, which may not be the measured centre, were 2.01 eV too high (62%). Against 46 measured levels of main-group defects in bulk crystals, placed in the middle of such stacks' channels, HSE06 gave a value for 43, and was 0.13 eV off on average (7% of the gap). That missed our marks, but beat predicting no change between like cases. Against 24 measured levels of transition metals placed likewise, HSE06 was 0.18 eV off on average (13% of the gap). That passed our check. Against 9 measured levels in insulators, which are less surely assigned, HSE06 gave a value for 7, and was 0.54 eV off on average (8% of the insulator's calculated gap), mostly too low. That missed our marks, but beat predicting no change between like cases. Against 36 measured valence offsets at insulators, HSE06 was 0.73 eV off on average (36% of their size), mostly too low. That missed our marks, but beat predicting no change between like cases. HSE06's isotropic hyperfine couplings were a median of 22% from 9 measured ones. That missed our marks, but beat predicting no change between like cases. A 4×4 k-mesh moved r²SCAN's formation energies of seven defects by up to 0.03 eV (about 1%) in a stack on Si that is 12 Å wide, and a Si vacancy's by 0.18 eV (about 5%) in one of 11 Å. The search for forms had one round unless the method says two, and it can miss a lower one, above all in a glass. After one round, a harder search put some charge over 0.1 eV lower in r²SCAN in 18 of 70 random defects, by 0.55 eV on average (19% of those formation energies) and up to 1.3. After two, a third round did so in 8 of 50 others, by 0.47 eV on average (23% of those formation energies) and up to 1.0. A state with fewer than two unpaired electrons had our DFT code's light search for lower electronic states, and its standard one lowered none of 180 such states. In 139 defects, VASP's r²SCAN levels on the same structures differed by 0.02 eV on average (0.8% of the first layer's HSE06 gap). In 73 cases drawn at random, a wider search from another seed found a passivated form over 0.1 eV lower in r²SCAN for 21, by up to 3.44 eV (74% of its binding energy). In 69 cases, VASP's r²SCAN binding energy on the same structures differed by 0.03 eV on average (0.5%).", "notes": ["At a level outside the gap of Si, one of the two charges would in time give its carrier to those bands. It stays at the defect here, since this thin cell's gap is wider or its own atoms hold it.", "With the passivant: In HSE06's charge +1 the defect's rebonding has left Si112 short of a bond, about 4 Å away and 0.9 Å into the Si from interface 1, Si(001) under Si₄O₅N₂. In charge +1 an unpaired electron is centred there. A carrier on such an atom counts as staying at the defect, but the place given and the model of the images don't follow it there. ", "With the passivant: In HSE06's charge +1 one of the stack's own H atoms has left its bond (Si112–H119), which makes another defect. Its energy and levels include that reaction."], "conventions": "Edges, levels and orbitals count from each functional's own valence edge of Si, where that layer comes nearest to the bare defect. A built-in field makes that edge vary with depth, which moves any energy that changes the charge. A binding energy is what it takes to remove the passivant, and a reaction energy is negative where passivation gives energy off. An energy at an edge or at mid-gap has the Fermi level there in Si, and each defect in its lowest held charge. Atoms keep their numbers in the clean stack, added ones follow those, and z runs across the layers. Each near atom is at its periodic image nearest the defect, so a bond may cross the cell's edge. An IAO charge is an atom's charge in our DFT code's intrinsic atomic orbitals.", "band_edges_eV": {"HSE06": {"Si": {"valence": 0.0, "conduction": 1.13}, "amorphous Si₄O₅N₂": {"valence": -2.5, "conduction": 3.51}}, "HISS": {"Si": {"valence": 0.0, "conduction": 1.41}, "amorphous Si₄O₅N₂": {"valence": -2.82, "conduction": 4.04}}, "TASK": {"Si": {"valence": 0.0, "conduction": 1.0}, "amorphous Si₄O₅N₂": {"valence": -2.38, "conduction": 4.25}}, "r²SCAN": {"Si": {"valence": 0.0, "conduction": 0.76}, "amorphous Si₄O₅N₂": {"valence": -2.1, "conduction": 2.94}}, "G₀W₀ from HSE06, in the bulk crystal, on HSE06's scale, with no like correction to the defect's levels": {"known_error": "G₀W₀'s edges aren't shown to be better than the hybrids'. It has no vertex terms or vibrations, its gap of Si is 1.41 eV, or 26% over the 1.12 measured at room temperature, and a start from r²SCAN made seven crystals' gaps 6 to 15% narrower.", "Si": {"valence": -0.55, "conduction": 0.86}}}, "binding_energy_eV": {"against a free H atom and a free F atom": {"with both in charge +2": {"HSE06": 8.37, "HISS": 8.59, "r²SCAN": 8.45}, "with both in charge 0": {"HSE06": 6.94, "HISS": 7.16, "r²SCAN": 7.26}, "at the valence edge": {"HSE06": 7.04, "HISS": 7.5, "r²SCAN": 7.26}, "at mid-gap": {"HSE06": 6.94, "HISS": 7.16, "r²SCAN": 7.26}, "at the conduction edge": {"HSE06": 6.94, "HISS": 7.16, "r²SCAN": 7.26}}}, "reaction_energy_at_mid-gap_eV": {"exchanging atoms with H₂ molecules and F₂ molecules": {"HSE06": -3.9, "HISS": -4.25, "r²SCAN": -4.07}, "from HF": {"HSE06": -0.99, "HISS": -1.21, "r²SCAN": -1.26}}, "effect on the gap of Si": {"bare, it is neutral across the gap; with the passivant, it has a deep level in the gap": ["HSE06", "HISS"], "bare, it is neutral across the gap; with the passivant, it is neutral across the gap": ["TASK", "r²SCAN"]}, "lowest_held_charges_as_the_Fermi_level_rises_through_that_gap": {"bare": {"HSE06": ["0"], "HISS": ["0"], "TASK": ["0"], "r²SCAN": ["0"]}, "passivated": {"HSE06": ["+2", "0"], "HISS": ["+2", "0"], "TASK": ["0"], "r²SCAN": ["0"]}}, "charge_transition_levels_eV": {"bare": {"+2/0": {"HSE06": -0.66, "HISS": -0.54, "TASK": -1.04, "r²SCAN": -0.81}}, "passivated": {"+2/+1, which are never the lowest together in HSE06": {"HSE06": 0.66, "HISS": 0.82, "TASK": 0.39, "r²SCAN": 0.37}, "+2/0": {"HSE06": 0.05, "HISS": 0.17, "TASK": -0.4, "r²SCAN": -0.21}, "+1/0, which are never the lowest together in HSE06": {"HSE06": -0.56, "HISS": -0.47, "TASK": -1.19, "r²SCAN": -0.8}}}, "agreement_of_the_functionals": {"spread_of_the_binding_energy_at_mid-gap": "0.32 eV, or 5% of HSE06's binding energy", "all_give_the_reaction_with_the_elements_one_sign": true}, "bare_at_mid-gap_in_HSE06": [{"charge": "0", "net_spin_moment_mu_B": 0, "atoms": [{"atom": "Si109", "bonds_angstrom": {"O222": 1.649, "Si105": 2.386, "Si100": 2.439, "Si110": 2.507}, "bond_angles_degrees": [102.0, 105.7, 106.0, 107.1, 116.7, 117.7], "iao_charge": 0.55, "iao_charge_in_the_clean_stack": 0.55}, {"atom": "Si110", "bonds_angstrom": {"O224": 1.648, "Si101": 2.339, "Si102": 2.379, "Si109": 2.507}, "bond_angles_degrees": [102.0, 104.2, 105.6, 110.6, 111.3, 122.6], "iao_charge": 0.55, "iao_charge_in_the_clean_stack": 0.55}], "distances_across_the_defect_angstrom": {"Si109–Si110": 2.51}, "largest_move_of_a_host_atom_angstrom": {"within 5 Å": 0.0, "beyond": 0.01}, "included_correction_for_periodic_images_eV": 0.0}], "passivated_in_HSE06": [{"charge": "+2", "net_spin_moment_mu_B": 0, "atoms": [{"atom": "H237", "bonds_angstrom": {"N131": 1.031}, "iao_charge": 0.33}, {"atom": "F238", "bonds_angstrom": {"Si110": 1.641}, "iao_charge": -0.52}, {"atom": "Si109", "bonds_angstrom": {"O222": 1.61, "H119": 1.753, "Si105": 2.353, "Si100": 2.395}, "bond_angles_degrees": [89.8, 92.6, 96.4, 112.5, 116.7, 130.0], "iao_charge": 0.85, "iao_charge_in_the_clean_stack": 0.55}, {"atom": "Si110", "bonds_angstrom": {"F238": 1.641, "O224": 1.643, "Si101": 2.319, "Si102": 2.343}, "bond_angles_degrees": [102.8, 102.9, 104.1, 106.3, 117.4, 121.4], "iao_charge": 1.04, "iao_charge_in_the_clean_stack": 0.55}], "distances_across_the_defect_angstrom": {"Si109–Si110": 3.81}, "new_bonds_angstrom": {"Si109–H119": 1.75, "Si110–F238": 1.64, "N131–H237": 1.03}, "broken_bonds_angstrom": {"Si109–Si110": 3.81}, "largest_move_of_a_host_atom_angstrom": {"within 5 Å": 0.9, "beyond": 0.16}, "included_correction_for_periodic_images_eV": 0.35}, {"charge": "+1", "net_spin_moment_mu_B": 1, "atoms": [{"atom": "H237", "bonds_angstrom": {"N131": 1.035}, "iao_charge": 0.33}, {"atom": "F238", "bonds_angstrom": {"Si110": 1.615}, "iao_charge": -0.54}, {"atom": "Si109", "bonds_angstrom": {"H119": 1.526, "O222": 1.636, "Si105": 2.35, "Si100": 2.386}, "bond_angles_degrees": [96.4, 100.9, 102.4, 110.7, 113.6, 127.1], "iao_charge": 0.72, "iao_charge_in_the_clean_stack": 0.55}, {"atom": "Si110", "bonds_angstrom": {"F238": 1.615, "O224": 1.647, "Si101": 2.326, "Si102": 2.346}, "bond_angles_degrees": [100.9, 100.9, 104.2, 107.0, 116.3, 125.1], "iao_charge": 1.05, "iao_charge_in_the_clean_stack": 0.55}, {"atom": "Si112", "bonds_angstrom": {"Si103": 2.308, "Si104": 2.328, "Si118": 2.361}, "bond_angles_degrees": [114.8, 118.8, 123.2], "iao_charge": -0.12, "iao_charge_in_the_clean_stack": -0.01}, {"atom": "H119", "bonds_angstrom": {"Si109": 1.526}, "iao_charge": -0.15, "iao_charge_in_the_clean_stack": -0.1}], "distances_across_the_defect_angstrom": {"Si109–Si110": 4.07}, "new_bonds_angstrom": {"Si109–H119": 1.53, "Si110–F238": 1.62, "N131–H237": 1.03}, "broken_bonds_angstrom": {"Si109–Si110": 4.07, "Si112–H119": 2.12}, "largest_move_of_a_host_atom_angstrom": {"within 5 Å": 1.11, "beyond": 0.12}, "hirshfeld_spins": {"Si112": 0.47}, "hyperfine_couplings_MHz": [{"atom": "Si112", "isotope": "Si-29", "isotropic": -106.2, "principal_values": [-238.8, -40.6, -39.1]}, {"atom": "Si109", "isotope": "Si-29", "isotropic": -72.0, "principal_values": [-95.3, -60.5, -60.0]}, {"atom": "F238", "isotope": "F-19", "isotropic": 25.5, "principal_values": [19.4, 23.7, 33.3]}, {"atom": "Si118", "isotope": "Si-29", "isotropic": -7.6, "principal_values": [-12.3, -6.8, -3.7]}], "localised_orbitals": [{"eV": -0.03, "spin": "up", "filling": 1.0, "share_on_the_near_atoms": 0.72, "largest_shares": {"Si112": 0.37, "H119": 0.08}}], "included_correction_for_periodic_images_eV": 0.1}, {"charge": "0", "net_spin_moment_mu_B": 0, "atoms": [{"atom": "H237", "bonds_angstrom": {"Si112": 1.502}, "iao_charge": -0.13}, {"atom": "F238", "bonds_angstrom": {"Si110": 1.62}, "iao_charge": -0.54}, {"atom": "Si109", "bonds_angstrom": {"H119": 1.504, "O222": 1.639, "Si105": 2.353, "Si100": 2.385}, "bond_angles_degrees": [96.9, 100.8, 102.2, 110.7, 113.6, 126.9], "iao_charge": 0.73, "iao_charge_in_the_clean_stack": 0.55}, {"atom": "Si110", "bonds_angstrom": {"O224": 1.616, "F238": 1.62, "Si101": 2.321, "Si102": 2.36}, "bond_angles_degrees": [99.6, 101.3, 104.2, 107.6, 116.5, 124.0], "iao_charge": 1.08, "iao_charge_in_the_clean_stack": 0.55}, {"atom": "Si112", "bonds_angstrom": {"H237": 1.502, "Si103": 2.324, "Si104": 2.342, "Si118": 2.386}, "bond_angles_degrees": [93.3, 99.4, 100.5, 114.8, 117.8, 121.8], "iao_charge": 0.02, "iao_charge_in_the_clean_stack": -0.01}, {"atom": "H119", "bonds_angstrom": {"Si109": 1.504}, "iao_charge": -0.18, "iao_charge_in_the_clean_stack": -0.1}], "distances_across_the_defect_angstrom": {"Si109–Si110": 4.03}, "new_bonds_angstrom": {"Si109–H119": 1.5, "Si110–F238": 1.62, "Si112–H237": 1.5}, "broken_bonds_angstrom": {"Si109–Si110": 4.03, "Si112–H119": 2.2}, "largest_move_of_a_host_atom_angstrom": {"within 5 Å": 1.09, "beyond": 0.1}, "included_correction_for_periodic_images_eV": 0.0, "near_atoms_angstrom": {"H237": [0.16, 0.26, -0.07], "Si112": [0.01, 1.75, -0.01], "O224": [-0.51, -1.43, 1.3], "Si110": [-0.11, -2.07, -0.13], "Si169": [0.03, -0.99, 2.75], "Si102": [2.0, -1.79, -1.16], "Si103": [-1.96, 1.98, -1.23], "O223": [1.64, -0.71, 2.56], "Si101": [-1.96, -1.9, -1.51], "Si118": [0.07, 2.09, 2.35], "Si104": [1.97, 2.14, -1.22], "Si94": [1.98, 0.16, -2.53], "N129": [-0.56, 0.62, 3.14], "Si91": [-1.97, 0.12, -2.68], "F238": [-0.02, -3.64, 0.24], "H119": [-0.03, 3.95, -0.08], "Si95": [1.88, -3.66, -2.66], "O231": [-2.2, -3.93, 2.46], "Si109": [-0.03, 5.45, -0.04], "Si180": [0.15, 5.16, 3.05], "O222": [0.24, -5.79, 1.55], "Si105": [1.88, -5.6, -1.31], "Si100": [-2.08, 5.76, -1.22]}}], "hydrogen's_vibrations_in_r²SCAN": {"charge": "0", "stretches_with_only_that_bond's_atoms_moving_per_cm": [{"bond": "Si112–H237", "length_angstrom": 1.501, "with_H": {"harmonic": 2105, "anharmonic_fundamental": 2028}, "with_D": {"harmonic": 1515, "anharmonic_fundamental": 1474}}]}, "higher_forms_with_the_passivant": {"charge +2": {"r²SCAN": [{"eV_higher": 0.56, "net_spin_moment_mu_B": 0, "new_bonds_angstrom": {"Si102–H237": 1.64, "Si109–H119": 1.71, "Si110–F238": 1.63, "Si111–H237": 1.67}, "broken_bonds_angstrom": {"Si102–Si111": 3.04, "Si109–Si110": 3.91}}]}, "charge +1": {"r²SCAN": [{"eV_higher": 0.68, "net_spin_moment_mu_B": 1, "new_bonds_angstrom": {"Si102–H237": 1.53, "Si109–H119": 1.76, "Si110–F238": 1.65}, "broken_bonds_angstrom": {"Si95–Si102": 2.7, "Si109–Si110": 3.81}}]}, "charge 0": {"HSE06": [{"eV_higher": 0.05, "net_spin_moment_mu_B": 0, "new_bonds_angstrom": {"Si109–F238": 1.62, "Si110–H237": 1.51}, "broken_bonds_angstrom": {"Si109–Si110": 4.09}}], "r²SCAN": [{"eV_higher": 0.07, "net_spin_moment_mu_B": 0, "new_bonds_angstrom": {"Si109–F238": 1.62, "Si110–H237": 1.5}, "broken_bonds_angstrom": {"Si109–Si110": 4.1}}, {"eV_higher": 0.25, "net_spin_moment_mu_B": 0, "new_bonds_angstrom": {"Si109–H237": 1.51, "Si110–F238": 1.64}, "broken_bonds_angstrom": {"Si109–Si110": 3.71}}, {"eV_higher": 0.45, "net_spin_moment_mu_B": 0, "new_bonds_angstrom": {"Si109–H237": 1.53, "Si110–F238": 1.65}, "broken_bonds_angstrom": {"Si109–Si110": 3.34}}, {"eV_higher": 0.92, "net_spin_moment_mu_B": 0, "new_bonds_angstrom": {"Si109–F238": 1.63, "Si110–H237": 1.49}, "broken_bonds_angstrom": {"Si109–Si110": 3.61}}, {"eV_higher": 1.34, "net_spin_moment_mu_B": 0, "new_bonds_angstrom": {"Si109–H119": 1.49, "Si110–F238": 1.67, "N131–H237": 1.05}, "broken_bonds_angstrom": {"Si109–Si110": 4.31, "Si112–H119": 2.72}}, {"eV_higher": 1.49, "net_spin_moment_mu_B": 0, "new_bonds_angstrom": {"Si102–H237": 1.55, "Si109–H119": 1.76, "Si110–F238": 1.65}, "broken_bonds_angstrom": {"Si95–Si102": 2.76, "Si109–Si110": 3.82}}]}}, "run_times": ["r²SCAN relaxation in our DFT code, 13 runs (236 atoms): 60 to 326 s each on 16 vCPUs (AMD EPYC, Intel Xeon).", "search of the defect's forms with the learned potential PET-MAD, 4 runs (236 to 238 atoms): 276 to 363 s each on 16 vCPUs (AMD EPYC, Intel Xeon).", "r²SCAN single point with a search for lower states in our DFT code, 3 runs (236 atoms): 93 to 426 s each on 16 vCPUs (AMD EPYC, Intel Xeon).", "r²SCAN rough single points on the proposed forms in our DFT code, 6 runs (236 to 238 atoms): 39 to 141 s each on 16 vCPUs (AMD EPYC, AMD EPYC 9755, Intel Xeon, Intel Xeon Platinum 8488C).", "relaxations with a learned potential, and not DFT, 9 runs (236 to 238 atoms): 3 to 15 s each on one shared H100.", "HSE06 relaxation in our DFT code (236 atoms): 245 s on 16 vCPUs (AMD EPYC).", "HSE06 single point with a search for lower states in our DFT code, 3 runs (236 atoms): 27 to 29 s each on one H200.", "HSE06 relaxation in our DFT code, 3 runs (236 atoms): 20 to 39 s each on one H200.", "HISS single point with a search for lower states in our DFT code, 3 runs (236 atoms): 41 to 48 s each on one H200.", "TASK single point with a search for lower states in our DFT code, 3 runs (236 atoms): 90 to 358 s each on 16 vCPUs (AMD EPYC, Intel Xeon).", "r²SCAN relaxation in our DFT code, 19 runs (238 atoms): 10 to 21 s each on one H100.", "r²SCAN single point with a search for lower states in our DFT code, 4 runs (238 atoms): 11 to 18 s each on one H100.", "HSE06 relaxation in our DFT code, 4 runs (238 atoms): 15 to 28 s each on one H100.", "HSE06 single point with a search for lower states in our DFT code, 3 runs (238 atoms): 30 to 37 s each on one H100.", "HISS single point with a search for lower states in our DFT code, 3 runs (238 atoms): 49 to 86 s each on one H100.", "TASK single point with a search for lower states in our DFT code, 3 runs (238 atoms): 13 to 20 s each on one H100.", "r²SCAN displacements of hydrogen in our DFT code (238 atoms): 158 s on 16 vCPUs (AMD EPYC)."]}